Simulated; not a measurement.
{"formula": "BaZnTe2O7", "space_group": "Ama2", "property": "quasiparticle band gap", "method": {"name": "G₀W₀ from r²SCAN with the DFT code's correction for the incomplete basis and the self-energy's off-diagonal terms, without phonons or spin–orbit coupling, but for the values that name the coupling", "program": "The DFT code, with the basis correction and the off-diagonal terms from", "known_error": "In our tests on 8 compounds of Zn, G₀W₀ from r²SCAN with the basis correction and the self-energy's diagonal alone missed 4 measured band gaps by 0.3 eV on average (by 11% in the median) and by 0.6 at worst, and was too wide in 3 and too narrow in 1. It lay from 0.13 eV below to 1.20 eV above the 4 measured optical gaps, which excitons can lower, and differed from them by 18% in the median. Spin–orbit coupling was included in those tests. This record also has the off-diagonal terms, which usually narrow the gaps of Zn's oxides. With them and with spin–orbit coupling, in 3 compounds of Zn, G₀W₀ from r²SCAN missed 3 measured band gaps by 0.2 eV on average (by 9% in the median) and by 0.3 at worst, and was too wide in 2 and too narrow in 1."}, "notes": ["For the gap with spin–orbit coupling, each band edge is moved as the coupling moves it in r²SCAN.", "Excitons absorb light below this gap: by some tens of meV in a covalent semiconductor, by up to several tenths of an eV in an oxide, and by 1 to 4 eV where molecular ions or separate groups, such as NO₂⁻ or VO₄³⁻, hold them.", "Coordinates of k are in the reciprocal axes of the conventional cell."], "values": {"band_gap_eV": 4.23, "gap_type": "indirect, but nearly direct", "valence_top_at": "zone-boundary point k = (0, 0.5, 0.5)", "conduction_bottom_at": "near k = (0, 0, 0.39)", "least_direct_gap_eV": 4.25, "least_direct_gap_at": "zone-boundary point k = (0, 0.5, 0.5)", "numerical_error_eV": 0.25, "quasiparticle_weight_at_valence_top": 0.77, "quasiparticle_weight_at_conduction_bottom": 0.81, "gap_between_the_same_states_in_r²SCAN_eV": 2.45, "gap_between_the_same_states_with_bare_exchange_eV": null, "band_gap_with_spin_orbit_eV": 4.24, "least_direct_gap_with_spin_orbit_eV": 4.25}, "structure": {"cell": {"a": 5.56, "b": 15.405, "c": 7.323}, "sites": [["Ba", "4b", 0.25, 0.2105, 0], ["Zn", "4b", 0.25, 0.1152, 0.4838], ["Te", "4b", 0.25, 0.4223, 0.7385], ["Te", "4b", 0.25, 0.4266, 0.2547], ["O", "4a", 0, 0, 0.1287], ["O", "4b", 0.25, 0.3654, 0.4985], ["O", "4b", 0.25, 0.4841, 0.9669], ["O", "8c", 0.006, 0.1443, 0.6894], ["O", "8c", 0.0061, 0.3442, 0.8092]], "relaxed_in": "r²SCAN", "starting_structure": "a measured one from the Crystallography Open Database"}, "ground_state": {"method": "r²SCAN", "program": "dft", "energy_above_hull_meV_per_atom": 0, "band_gap_eV": 2.44, "band_gap_with_spin_orbit_eV": 2.44, "magnetic_order": "none"}, "notes_on_the_results": {"notes": ["At their nearest, the two edges' k-points lie 0.23 Å⁻¹ apart.", "Other k-points, in another valley or along a flat band, lie so near an edge in energy that whether the gap is direct is too close to tell. Taken at face value, the conduction band is 0.03 eV higher at Γ than at a point near k = (0, 0, 0.39).", "On 24 k-points, with the screening and the empty bands cut off at 100 eV, G₀W₀'s gap is an unconverged 4.22 eV between the two states that form the edges with the basis correction, but before the bands mix. Extrapolating the mesh, from 12 and 24 points, changes that by −0.01 eV. The DFT code's own correction for the incomplete basis, taken from two further runs on that finer mesh, one without it and one with it and with the program's own choice of bands and screening cutoff, changes it by +0.13 eV. The self-energy's off-diagonal terms, which let the bands mix, are from one more run on that mesh, and change the gap by −0.10 eV. An edge lies between the mesh's points, where the correction is interpolated. The numerical error is about ±0.25 eV, mostly from the basis. The basis's share of that error isn't measured for this crystal, but is taken as 40% of the correction, and at least 0.25 eV. That of the mixing isn't estimated, and is left out.", "An edge lies at a k-point that only the coarser mesh has, so the gap with bare exchange isn't given.", "Where r²SCAN mixes Zn's filled 3d levels into the valence top, the off-diagonal terms can undo part of that and raise the top, though no second code has checked by how much.", "The weights Z, the gaps between the same states and any remark on the bands' order are for the states before they mix.", "The compact d levels of Zn converge very slowly with the basis in GW, so where they form a band edge, the gap rests on the DFT code's correction for that basis, and may be off by a few tenths of an eV. Its accuracy isn't established for Zn, where the error may be larger.", "Spin–orbit coupling changes r²SCAN's gap by under 0.02 eV.", "The quasiparticle equation is linearised, but for the off-diagonal terms' effect, which is the difference between its roots with and without them. The weights Z are from the runs without the basis correction.", "The DFT code gives the quasiparticle levels and their correction for the basis, and our own scripts extrapolate them in k-points and interpolate them onto a denser mesh of k-points."]}, "run_times": {"this_property": ["G₀W₀@r²SCAN quasiparticle energies with their ground state (22 atoms, 12 k-points, 808 bands, 100 eV screening cutoff): 95 s on 4 vCPUs (AMD EPYC).", "G₀W₀@r²SCAN quasiparticle energies with their ground state (22 atoms, 24 k-points, 808 bands, 100 eV screening cutoff): 54 s on 16 vCPUs (AMD EPYC).", "r²SCAN single point with band energies, 2 runs (22 atoms, 36 k-points): 20 s (bands at 3 k-points) and 23 s (bands at 9 k-points) on 4 vCPUs (AMD EPYC).", "G₀W₀@r²SCAN quasiparticle energies without the basis correction, with their ground state (22 atoms, 24 k-points, 808 bands, 100 eV screening cutoff): 6.1 min on 4 vCPUs (Intel Xeon).", "G₀W₀@r²SCAN quasiparticle energies with the basis correction, with their ground state (22 atoms, 24 k-points, 512 bands, 100 eV screening cutoff): 7.6 min on 4 vCPUs (Intel Xeon).", "G₀W₀@r²SCAN quasiparticle energies with the basis correction and off-diagonal terms, with their ground state (22 atoms, 24 k-points, 512 bands, 100 eV screening cutoff): 4.0 min on 4 vCPUs (Intel Xeon).", "r²SCAN+SOC single point with band energies (22 atoms, 36 k-points, with a search for the band edges over many further k-points): 35 s on 16 vCPUs (AMD EPYC).", "Together these used 1.7 vCPU-hours."]}}